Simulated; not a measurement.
{"formula": "Ta2MnAl3", "space_group": "P6_3/mmc", "property": "Bader charges", "method": {"name": "r²SCAN, with Bader's analysis of the density", "program": "our DFT code", "known_error": "In our tests on over 100 crystals, our DFT code's and VASP's mean charges of an element differed by 0.01 e in the median, and by about 0.3 e at most, in perchlorates, where our DFT code's match a calculation with all the electrons."}, "notes": ["A Bader charge is not an oxidation state: in a salt it's usually smaller, and in an alloy it also counts how the atoms share the space.", "Our own script averages the atoms' charges, and gives any maximum of the density on a bond between two like atoms of a non-metal or metalloid to those atoms.", "Electrons between the atoms, as in an electride, count as an atom's unless the density has a maximum there.", "The values leave out spin–orbit coupling.", "The remaining notes are on the crystal's structure and ground state.", "r²SCAN can give a metal moments that are too large, or that the real one lacks, and can choose the wrong order."], "caution": "Some of these results are doubtful; see the notes after them.", "structure": {"cell": {"a": 5.084, "c": 8.16}, "sites": [["Ta", "4f", "1/3", "2/3", 0.0605], ["Mn", "2a", 0, 0, 0], ["Al", "6h", 0.8316, 0.6632, 0.25]], "relaxed_in": "r²SCAN", "starting_structure": "a calculated one from the Alexandria database"}, "values": {"mean_charges_e": {"Ta": 0.34, "Mn": -1.58, "Al": null}, "mean_basin_volumes_Å3": {"Ta": 18.2, "Mn": 18.6, "Al": 11.4}, "electrons_outside_the_atoms_per_formula_unit": null}, "ground_state": {"method": "r²SCAN", "program": "our DFT code", "energy_above_hull_meV_per_atom": 0, "magnetic_order": "antiferromagnetic"}, "notes_on_the_results": {"notes": ["The density has maxima away from the nuclei, whose 0.51 electrons per formula unit belong to no atom.", "Some are so faint that a small change of the density could remove them. Al has +0.47 e with them and about +0.30 without, so its charge is not settled.", "The basins leave out 2% of the cell, where the density is under 0.001 electrons per bohr³ or belongs to no atom.", "The remaining notes are on the crystal's structure and ground state.", "A non-collinear magnetic order, of which none was calculated, is likely to be lower.", "In its magnetic order, a distortion strains the crystal by up to 0.3%, which is averaged out in the structure that is given."]}, "run_times": {"this_property": ["Our DFT code, r²SCAN single point with Bader charges (24 atoms, 250 k-points, spin-polarised): 1.8 min on 16 vCPUs (Intel Xeon)."]}}